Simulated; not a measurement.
{"formula": "La2MgCu2", "space_group": "P4/mbm", "property": "Bader charges", "method": {"name": "r²SCAN, with Bader's analysis of the density", "program": "our DFT code", "known_error": "In our tests on over 100 crystals, our DFT code's and VASP's mean charges of an element differed by 0.01 e in the median, and by about 0.3 e at most, in perchlorates, where our DFT code's match a calculation with all the electrons."}, "notes": ["A Bader charge is not an oxidation state: in a salt it's usually smaller, and in an alloy it also counts how the atoms share the space.", "Our own script averages the atoms' charges, and gives any maximum of the density on a bond between two like atoms of a non-metal or metalloid to those atoms.", "Electrons between the atoms, as in an electride, count as an atom's unless the density has a maximum there."], "structure": {"cell": {"a": 7.986, "c": 3.869}, "sites": [["La", "4g", 0.1726, 0.6726, 0], ["Mg", "2b", 0, 0, 0.5], ["Cu", "4h", 0.3817, 0.8817, 0.5]], "relaxed_in": "r²SCAN", "starting_structure": "a measured one from the Crystallography Open Database"}, "values": {"mean_charges_e": {"La": 1.18, "Mg": 0.56, "Cu": -1.46}, "mean_basin_volumes_Å3": {"La": 25.4, "Mg": 18.2, "Cu": 27.1}}, "ground_state": {"method": "r²SCAN", "program": "our DFT code", "energy_above_hull_meV_per_atom": 0, "magnetic_order": "none"}, "run_times": {"this_property": ["Our DFT code, r²SCAN single point with Bader charges (10 atoms, 350 k-points): 16 s on 4 vCPUs (AMD EPYC)."]}}